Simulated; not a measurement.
{"formula": "Hf3PtAl3Si2", "space_group": "P-62m", "property": "electric field gradients and quadrupole couplings", "method": {"name": "r²SCAN", "program": "dft", "known_error": "These runs use's own PAW data, which differ from the ground state's."}, "notes": ["The gradients are for atoms at rest. Vzz is the tensor's principal value of largest size. A coupling is the size of eQVzz/h, for the isotope's tabulated quadrupole moment Q (Stone, IAEA, INDC(NDS)-0833, 2021).", "Spin–orbit coupling is left out, which can move the gradients at and beside Hf and Pt. In our tests it moved some heavy elements' by next to nothing, and Bi's in Bi₂Se₃ by over half.", "We haven't compared a gradient at Pt with measurement, so the known error doesn't cover it."], "caution": "Some of these results are doubtful; see the notes after them.", "structure": {"cell": {"a": 6.704, "c": 3.849}, "sites": [["Hf", "3f", 0.4114, 0, 0], ["Pt", "1a", 0, 0, 0], ["Al", "3g", 0.7504, 0, 0.5], ["Si", "2d", "1/3", "2/3", 0.5]], "relaxed_in": "r²SCAN", "starting_structure": "a calculated one from the Alexandria database"}, "values": {"sites": {"Hf": {"Vzz_1e21_V_per_m2": -4.16, "asymmetry": 0.33, "isotope": "177Hf", "quadrupole_coupling_size_MHz": 339, "highest_NQR_line_MHz": 71.8}, "Pt": {"Vzz_1e21_V_per_m2": -4.36, "asymmetry": 0.0, "Vzz_axis": "along c"}, "Al": {"Vzz_1e21_V_per_m2": -1.47, "asymmetry": 0.24, "isotope": "27Al", "quadrupole_coupling_size_MHz": 5.22, "highest_NQR_line_MHz": 1.55}, "Si": {"Vzz_1e21_V_per_m2": -2.18, "asymmetry": 0.0}}}, "ground_state": {"method": "r²SCAN", "program": "dft", "energy_above_hull_meV_per_atom": 98, "magnetic_order": "none"}, "notes_on_the_results": {"notes": ["By Löwdin's projections in the DFT code, Pt's d orbitals hold 8.96 electrons, and dxy + dx²−y² − (dxz + dyz)/2 − dz² is −0.04, with z along the axis of Vzz. These counts move charge from anions to cations, so they compare only between sites with like neighbours, and to about 0.03 electron. A positive imbalance makes Vzz more positive, but uneven p orbitals, which aren't counted, often outweigh it.", "The gradient at Pt is what is left of large parts that cancel.", "At Hf, Al and Si, a coarser mesh of k-points may change the gradient by up to a quarter, or by 0.04 × 10²¹ V/m² where it is small."]}, "run_times": {"this_property": ["r²SCAN single point with electric field gradients (9 atoms, 3,024 k-points): 70 s on 4 vCPUs (Intel Xeon).", "r²SCAN single point with electric field gradients on a coarser k-mesh as a check (9 atoms, 1,700 k-points): 1.7 min on 4 vCPUs (Intel Xeon).", "r²SCAN single point (9 atoms, 832 k-points): 42 s on 4 vCPUs (Intel Xeon).", "Together these used 14 vCPU-minutes."]}}